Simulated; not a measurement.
{"formula": "Sc4Pt5Zn", "space_group": "P4/mmm", "property": "relaxed structure and formation energy", "method": {"name": "r²SCAN", "program": "our DFT code", "known_error": "On alloys and other crystals with few anions or none in our tests, it missed measured formation enthalpies by 0.05 eV per atom and volumes by 1.5% on average. Its competing phases and elements may have used any of our builds. Put on one zero, their energies agreed within 0.13 meV per atom in nine of ten, but about one magnetic run in fifty ended in another state."}, "notes": ["A learned potential took the relaxation's first steps, and DFT finished it. No distortion of lower symmetry was looked for, except any that an order of spins or orbitals brings, so the crystal may be unstable against one.", "The values with spin–orbit coupling rest on a further run, with no atom moved. All the others leave it out. In our tests on six compounds, our DFT code and VASP differed by 0.01 eV per atom on average in the coupling's effect on the formation energy.", "The hull is built from a list of measured and predicted phases of these elements, in the same method. Most of those were relaxed by a learned potential and then loosely by DFT, which in a few left the potential's cell as it was.", "In our tests the cohesive energies of 22 transition metals missed by 0.4 eV per atom on average, and a compound carries its elements' errors in proportion.", "The states at the Fermi level are averaged over about 0.1 eV.", "A label such as Sc1 counts that element's sites, in the structure's order.", "The formation energy is relative to hcp Sc (ferromagnetic in r²SCAN, unlike the real metal; the moments lower that metal by about 40 meV per Sc atom), fcc Pt and hcp Zn.", "Our list of phases has no other structure of this formula, so none was compared."], "values": {"formation_energy_eV_per_atom": -1.187, "energy_above_hull_meV_per_atom": 25, "cohesive_energy_eV_per_atom": 5.79, "band_gap_eV": 0.0, "states_at_fermi_level_per_eV_per_atom": 0.47, "unenhanced_sommerfeld_coefficient_mJ_per_K2_per_mol_of_atoms": 1.11, "density_g_per_cm3": 11.92, "volume_Å3_per_atom": 17.01, "magnetic_order": "none", "formation_energy_with_spin_orbit_eV_per_atom": -1.158, "band_gap_with_spin_orbit_eV": 0.0, "states_at_fermi_level_with_spin_orbit_per_eV_per_atom": 0.49, "dimensions_of_bonding": 3, "is_polar": false, "nearest_neighbours_Å": {"Pt–Zn": 2.71, "Sc–Pt": 2.78}, "neighbours": {"Sc1": "8 Pt at 2.85 Å and 6 Sc (4 at 3.28, 1 at 3.30 and 1 at 3.33 Å)", "Sc2": "8 Pt (4 at 2.78 and 4 at 2.84 Å), 1 Zn at 2.95 Å and 5 Sc (4 at 3.28 and 1 at 3.30 Å)", "Pt1": "8 Sc at 2.85 Å and 6 Pt (4 at 3.28 and 2 at 3.33 Å)", "Pt2": "8 Sc (4 at 2.84 and 4 at 2.85 Å) and 6 Pt (1 at 3.19, 4 at 3.28 and 1 at 3.33 Å)", "Pt3": "4 Zn at 2.71 Å, 4 Sc at 2.78 Å and 6 Pt (1 at 2.82, 1 at 3.19 and 4 at 3.28 Å)", "Zn": "8 Pt at 2.71 Å and 2 Sc at 2.95 Å"}, "shortest_distances_of_other_pairs_Å": {"Zn–Zn": 3.28}, "lowest_mixture_of_other_formulas": [{"formula": "ScPt", "space_group": "Cmcm", "share_of_atoms": 0.6, "formation_energy_eV_per_atom": -1.32, "structure_is_from": "OQMD"}, {"formula": "ScPt2Zn", "space_group": "I4/mmm", "share_of_atoms": 0.4, "formation_energy_eV_per_atom": -1.048, "structure_is_from": "OQMD"}], "energy_above_that_mixture_meV_per_atom": 25}, "structure": {"cell": {"a": 3.276, "c": 15.845}, "sites": [["Sc", "2g", 0, 0, 0.1052], ["Sc", "2g", 0, 0, 0.3136], ["Pt", "1c", 0.5, 0.5, 0], ["Pt", "2h", 0.5, 0.5, 0.2099], ["Pt", "2h", 0.5, 0.5, 0.411], ["Zn", "1b", 0, 0, 0.5]], "relaxed_in": "r²SCAN", "before_relaxation": {"source": "a calculated one from the Alexandria database", "space_group": "P4/mmm", "cell": {"a": 3.283, "c": 16.057}, "sites": [["Sc", "2g", 0, 0, 0.1054], ["Sc", "2g", 0, 0, 0.3148], ["Pt", "1c", 0.5, 0.5, 0], ["Pt", "2h", 0.5, 0.5, 0.2101], ["Pt", "2h", 0.5, 0.5, 0.4104], ["Zn", "1b", 0, 0, 0.5]]}}, "notes_on_the_results": {"notes": ["The ScPt in the mixture lies 15 meV per atom below a measured form, which is in space group Pm-3m (COD 1523662).", "The relaxed crystal is itself among the listed phases, one from Alexandria.", "No lower state came from starting with parallel or opposed spins."]}, "run_times": {"relaxation_and_ground_state": ["The learned potential PET-MAD, first guess at the structure, which DFT may not use (10 atoms): 13 s on 4 vCPUs (Intel Xeon).", "Our DFT code, r²SCAN single point, 7 runs (10 atoms): from 11 s (50 k-points, spin-polarised) to 18 s (512 k-points) on 4 vCPUs (AMD EPYC), summing to 1.7 min.", "Our DFT code, r²SCAN single point, 4 runs (20 atoms, 128 k-points, spin-polarised, light settings): 13 to 18 s each on 16 vCPUs (AMD EPYC), summing to 58 s.", "Our DFT code, r²SCAN relaxation (10 atoms, 256 k-points, 5 steps): 11 s on 16 vCPUs (AMD EPYC).", "Our DFT code, r²SCAN single point with band energies (10 atoms, 288 k-points, bands at 141 k-points): 10 s on 16 vCPUs (AMD EPYC).", "Our DFT code, r²SCAN single point with density of states (10 atoms, 100 k-points, 800-point k-mesh for the density of states): 19 s on 4 vCPUs (AMD EPYC).", "Our DFT code, r²SCAN+SOC single point with density of states (10 atoms, 100 k-points, 800-point k-mesh for the density of states): 26 s on 16 vCPUs (AMD EPYC).", "Together these used 37 vCPU-minutes."]}}